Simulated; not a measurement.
{"formula": "C9H15NO2", "space_group": "P1", "property": "effective masses", "method": {"name": "r²SCAN+rVV10 without spin–orbit coupling or phonons, as the bare bands' conductivity masses, averaged over each edge's carriers at 300 K", "program": "The DFT code and BoltzTraP2 26.3.1"}, "notes": ["A carrier's mass is the harmonic mean over directions.", "The distance to the next band is the least at one k-point, among the states within 0.1 eV of the edge.", "Values are capped at 50 mₑ. A heavier mass is only rough, and the interpolation's noise can make it far too light.", "Coordinates of k are in the reciprocal axes of the conventional cell.", "The remaining notes are on the crystal's structure and ground state.", "In a crystal of molecules, the gap in r²SCAN+rVV10 was typically 35 to 45% narrower than by G₀W₀ in our tests."], "caution": "Some of these results are doubtful; see the notes after them.", "values": {"electron_mass_mₑ": 5.4, "electron_masses_by_direction_mₑ": {"along a": 1.9, "at 10° from c": 26, "normal to the ac plane": "over 50"}, "electron_density_of_states_mass_mₑ": 6.4, "effective_density_of_conduction_states_at_300_K_per_cm3": 4e+20, "conduction_bottom_at": "zone-boundary point k = (0.5, 0, 0)", "distance_to_the_next_conduction_band_eV": 0.12, "hole_mass_mₑ": 11, "hole_masses_by_direction_mₑ": {"at 27° from the normal to the bc plane": 4.3, "at 2° from [10−1]": 22, "normal to the ac plane": "over 50"}, "hole_density_of_states_mass_mₑ": 10, "effective_density_of_valence_states_at_300_K_per_cm3": 7.9e+20, "valence_top_at": "zone-boundary point k = (0.5, −0.5, 0)", "distance_to_the_next_valence_band_eV": 0.1}, "structure": {"cell": {"a": 4.875, "b": 9.853, "c": 9.69, "alpha": 97.79, "beta": 99.53, "gamma": 102.51}, "sites": [["C", "1a", 0, 0, 0], ["C", "1a", 0.0272, 0.1412, 0.4028], ["C", "1a", 0.2092, 0.2349, 0.5405], ["C", "1a", 0.2427, 0.0121, 0.6296], ["C", "1a", 0.2356, 0.2931, 0.0193], ["C", "1a", 0.2933, 0.5722, 0.6017], ["C", "1a", 0.3234, 0.4783, 0.4688], ["C", "1a", 0.3247, 0.0497, 0.0456], ["C", "1a", 0.4384, 0.3528, 0.5092], ["C", "1a", 0.4354, 0.2076, 0.0759], ["C", "1a", 0.5219, 0.5636, 0.3884], ["C", "1a", 0.8223, 0.0174, 0.4331], ["C", "1a", 0.9196, 0.7673, 0.1775], ["C", "1a", 0.8553, 0.5905, 0.9556], ["C", "1a", 0.8992, 0.8429, 0.9365], ["C", "1a", 0.9536, 0.9377, 0.5375], ["C", "1a", 0.9928, 0.7421, 0.0308], ["C", "1a", 0.9961, 0.2159, 0.8963], ["H", "1a", 0.0703, 0.282, 0.6002], ["H", "1a", 0.1111, 0.4378, 0.3984], ["H", "1a", 0.1761, 0.0991, 0.3454], ["H", "1a", 0.1568, 0.5133, 0.6634], ["H", "1a", 0.1301, 0.3232, 0.1066], ["H", "1a", 0.2054, 0.6606, 0.5757], ["H", "1a", 0.2266, 0.7584, 0.045], ["H", "1a", 0.3554, 0.3902, 0.994], ["H", "1a", 0.4078, 0.0077, 0.1382], ["H", "1a", 0.4505, 0.657, 0.3638], ["H", "1a", 0.4174, 0.0113, 0.9567], ["H", "1a", 0.5045, 0.6176, 0.6706], ["H", "1a", 0.5338, 0.3082, 0.4243], ["H", "1a", 0.5368, 0.5005, 0.2893], ["H", "1a", 0.5432, 0.1964, 0.6925], ["H", "1a", 0.611, 0.3919, 0.6037], ["H", "1a", 0.7387, 0.5999, 0.4536], ["H", "1a", 0.691, 0.7628, 0.1695], ["H", "1a", 0.6213, 0.5728, 0.932], ["H", "1a", 0.6638, 0.8154, 0.9077], ["H", "1a", 0.719, 0.0266, 0.8155], ["H", "1a", 0.8013, 0.9024, 0.6043], ["H", "1a", 0.9119, 0.1996, 0.336], ["H", "1a", 0.9692, 0.6865, 0.2377], ["H", "1a", 0.9024, 0.0223, 0.0923], ["H", "1a", 1.0427, 0.8696, 0.2392], ["H", "1a", 0.9807, 0.8411, 0.4764], ["H", "1a", 0.9086, 0.5145, 0.0213], ["H", "1a", 0.9773, 0.8268, 0.8371], ["H", "1a", 0.9229, 0.5665, 0.8551], ["O", "1a", 0.3743, 0.9447, 0.7049], ["O", "1a", 0.569, 0.98, 0.3771], ["O", "1a", 0.6765, 0.2655, 0.1426], ["O", "1a", 0.8932, 0.2798, 0.807], ["N", "1a", 0.3463, 0.1487, 0.6279], ["N", "1a", 0.9005, 0.0772, 0.891]], "relaxed_in": "r²SCAN+rVV10", "starting_structure": "a measured one from the Crystallography Open Database"}, "ground_state": {"method": "r²SCAN+rVV10", "program": "dft", "energy_above_hull_meV_per_atom": 107, "magnetic_order": "none"}, "notes_on_the_results": {"notes": ["Electrons, whose edge lies at the zone-boundary point k = (0.5, 0, 0): 1.94 mₑ along a, 25.7 at 10° from c and 340 normal to the ac plane, with a harmonic mean of 5.38. Their density-of-states mass, with all bands and valleys, is 6.36 mₑ. At the edge's own wavevector, the next band lies 0.24 eV higher. Among the states within 0.1 eV of the edge, that vertical distance falls to about 0.12 eV.", "The valence band comes within 0.02 eV of its top at the zone-boundary point k = (0.5, 0, 0) too.", "Holes, whose edge lies at the zone-boundary point k = (0.5, −0.5, 0): 4.29 mₑ at 27° from the normal to the bc plane, 22.2 at 2° from [10−1] and 1900 normal to the ac plane, with a harmonic mean of 10.8. Their band comes within 0.02 eV of that edge at the zone-boundary point k = (0.5, 0, 0), where the gap counts as direct. Their density-of-states mass, with all bands and valleys, is 10.0 mₑ. At the edge's own wavevector, the next band lies 0.21 eV lower. Among the states within 0.1 eV of the edge, that vertical distance falls to about 0.10 eV.", "HSE06 puts the conduction bottom at zone-boundary point k = (0.5, −0.5, 0), so the electrons' masses may differ from these.", "The remaining notes are on the crystal's structure and ground state.", "Its volume ends 9% smaller than in the measured structure from which it began. The calculation leaves out thermal and zero-point expansion."], "on_the_method": {"known_error": "We have no test on crystals of molecules or on bands as narrow as its electrons' and holes', whose masses depend strongly on the functional, and whose real carriers often hop as small polarons."}}, "run_times": {"this_property": ["r²SCAN+rVV10 single point with band energies, 5 runs (54 atoms, 20 k-points): from 11 s (bands at 1 k-point) to 60 s (bands at 320 k-points) on 16 vCPUs (AMD EPYC), summing to 3.4 min.", "BoltzTraP2, band interpolation and Boltzmann transport (54 atoms, 6 bands, 335 irreducible k-points): 4 s on 4 vCPUs (AMD EPYC).", "Together these used 55 vCPU-minutes."]}}